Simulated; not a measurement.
{"formula": "Pd4SnSb", "space_group": "Pnma", "property": "relaxed structure and formation energy", "method": {"name": "r²SCAN", "program": "dft", "known_error": "On alloys and other crystals with few anions or none in our tests, it missed measured formation enthalpies by 0.05 eV per atom and volumes by 1.5% on average. Its competing phases and elements may have used any of our builds. Put on one zero, their energies agreed within 0.13 meV per atom in nine of ten, but about one magnetic run in fifty ended in another state."}, "notes": ["A learned potential took the relaxation's first steps, and DFT finished it. No distortion of lower symmetry was looked for, except any that an order of spins or orbitals brings, so the crystal may be unstable against one.", "The values with spin–orbit coupling rest on a further run, with no atom moved. All the others leave it out.", "The hull is built from a list of measured and predicted phases of these elements, in the same method. Most of those were relaxed by a learned potential and then loosely by DFT, which in a few left the potential's cell as it was.", "In our tests the cohesive energies of 22 transition metals missed by 0.4 eV per atom on average, and a compound carries its elements' errors in proportion.", "The states at the Fermi level are averaged over about 0.1 eV.", "A label such as Pd1 counts that element's sites, in the structure's order.", "The formation energy is relative to fcc Pd (ferromagnetic in r²SCAN, unlike the real metal; the moments lower that metal by about 10 meV per Pd atom), grey Sn and rhombohedral Sb.", "Our list of phases has no other structure of this formula, so none was compared.", "r²SCAN puts grey tin, the reference for Sn, about 0.1 eV per atom too far below white tin, the metal (against the real difference in Mehl et al., arXiv:2010.07168). So a metal's formation energy can be about 0.1 eV too high for each Sn atom, as our fit to measured intermetallics also finds, with a wide scatter. That changes its energy above the hull only where elemental Sn is a competing phase."], "values": {"formation_energy_eV_per_atom": -0.475, "energy_above_hull_meV_per_atom": 13, "cohesive_energy_eV_per_atom": 4.18, "band_gap_eV": 0.0, "states_at_fermi_level_per_eV_per_atom": 0.25, "unenhanced_sommerfeld_coefficient_mJ_per_K2_per_mol_of_atoms": 0.59, "density_g_per_cm3": 10.74, "volume_Å3_per_atom": 17.16, "magnetic_order": "none", "formation_energy_with_spin_orbit_eV_per_atom": -0.467, "band_gap_with_spin_orbit_eV": 0.0, "states_at_fermi_level_with_spin_orbit_per_eV_per_atom": 0.25, "dimensions_of_bonding": 3, "is_polar": false, "nearest_neighbours_Å": {"Pd–Sn": 2.62, "Pd–Sb": 2.65}, "neighbours": {"Pd1": "1 Sn at 2.62 Å, 3 Sb (1 at 2.65 and 2 at 2.74 Å) and 8 Pd (2 at 2.90, 4 at 2.96 and 2 at 3.23 Å) [anticuboctahedron]", "Pd2": "4 Sn (2 at 2.81 and 2 at 2.84 Å), 1 Sb at 2.82 Å and 8 Pd at 2.96 to 3.23 Å", "Pd3": "2 Sn at 2.63 and 2.65 Å, 2 Sb at 2.69 Å and 8 Pd (4 at 2.99, 2 at 3.00 and 2 at 3.23 Å) [anticuboctahedron]", "Pd4": "3 Sb (1 at 2.70 and 2 at 2.84 Å), 2 Sn at 2.91 Å and 8 Pd at 2.96 to 3.23 Å", "Sn": "9 Pd at 2.62 to 2.91 Å and 2 Sn at 3.23 Å", "Sb": "9 Pd at 2.65 to 2.84 Å and 2 Sb at 3.23 Å"}, "lowest_mixture_of_other_formulas": [{"formula": "Pd6Sn2Sb", "space_group": "P-62m", "share_of_atoms": 0.75, "formation_energy_eV_per_atom": -0.501, "structure_is_from": "OQMD"}, {"formula": "Pd2Sb", "space_group": "Cmc2_1", "share_of_atoms": 0.25, "formation_energy_eV_per_atom": -0.446, "structure_is_from": "the Materials Project"}], "energy_above_that_mixture_meV_per_atom": 13}, "structure": {"cell": {"a": 7.403, "b": 3.228, "c": 17.241}, "sites": [["Pd", "4c", 0.0508, 0.25, 0.0665], ["Pd", "4c", 0.0575, 0.25, 0.7972], ["Pd", "4c", 0.1098, 0.25, 0.3297], ["Pd", "4c", 0.1136, 0.25, 0.5604], ["Sn", "4c", 0.2572, 0.25, 0.1898], ["Sb", "4c", 0.2483, 0.25, 0.9384]], "relaxed_in": "r²SCAN", "before_relaxation": {"source": "a calculated one from the Alexandria database", "space_group": "Pnma", "cell": {"a": 7.488, "b": 3.258, "c": 17.316}, "sites": [["Pd", "4c", 0.0502, 0.25, 0.0665], ["Pd", "4c", 0.0577, 0.25, 0.7975], ["Pd", "4c", 0.1095, 0.25, 0.3299], ["Pd", "4c", 0.1131, 0.25, 0.5601], ["Sn", "4c", 0.2575, 0.25, 0.1896], ["Sb", "4c", 0.2485, 0.25, 0.9386]]}}, "notes_on_the_results": {"notes": ["The relaxed crystal is itself among the listed phases, one from Alexandria.", "No lower state came from starting with parallel spins."]}, "run_times": {"relaxation_and_ground_state": ["The learned potential PET-MAD, first guess at the structure, which DFT may not use (24 atoms): 12 s on 4 vCPUs (Intel Xeon).", "r²SCAN single point, 5 runs (24 atoms): from 42 s (72 k-points, light settings) to 93 s (220 k-points) on 4 vCPUs, summing to 5.5 min.", "r²SCAN relaxation (24 atoms, 108 k-points, 5 steps): 15 s on 16 vCPUs (AMD EPYC).", "r²SCAN single point with band energies (24 atoms, 120 k-points, bands at 134 k-points): 46 s on 16 vCPUs (AMD EPYC).", "r²SCAN single point with density of states (24 atoms, 42 k-points, 336-point k-mesh for the density of states): 3.5 min on 4 vCPUs (AMD EPYC 7R43).", "r²SCAN+SOC single point with density of states (24 atoms, 42 k-points, 336-point k-mesh for the density of states): 1.7 min on 16 vCPUs (Intel Xeon).", "Together these used 80 vCPU-minutes."]}}